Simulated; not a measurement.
{"step": "cyclo[C(C)CCHCHCHCH]* → CCHCHCHCHCC*", "face": "Mo(110)", "about": "Part of a network of reactions for the thermal atomic layer deposition of Mo on itself. The slab was cut from the crystal at rev-vdW-DF2's lattice (a = 3.149 Å), and is 6.7 Å thick, with its lowest 50% of atoms held. In rev-vdW-DF2's tests of this slab with Cl, CO and an adatom, a finer k-mesh than the energies' moved an energy of adsorption by up to 0.03 eV (1.5%), a wider cell (where the site was the same) by 0.02 eV (0.8%), and more held layers by 0.02 eV (0.9%), where the percentages are of those energies' mean size. ", "method": "Plane-wave PAW DFT in our DFT code. rev-vdW-DF2 made the structures and vibrations, from starts that learned potentials proposed, and r²SCAN+rVV10, optB88-vdW and RPBE are single points on those structures. optB88-vdW is close kin to rev-vdW-DF2, so their agreement shows little, and RPBE has no dispersion, so it binds large fragments too weakly. A star marks what is adsorbed. Each fragment is alone in its cell on a clean face, where a film that grows is crowded and rough. Energies are electronic, with no zero-point energy unless they say so. The slab is Mo64, with its lowest 32 atoms held, in a cell of 1.12 nm² by 22.5 Å, with a dipole correction. Its k-mesh is 2×2 shifted for structures and 3×3 for energies, which are extrapolated from a Gaussian smearing of 0.2 eV. Each energy had a search for lower electronic states. rev-vdW-DF2's also tested for a magnet, and the other methods have spin only where it found one. Wavenumbers are with the slab held still, so by the reduced mass the stretch of a bond to one of its atoms is too low, by up to about half where that atom is much the lighter. Reactants and products are each at their lowest found, and apart, from runs that aren't among those timed here. Atoms count as bonded within 1.22 times the sum of their covalent radii plus 0.1 Å, and hollows of different stacking aren't told apart.", "search": "The learned potential PET-MAD began 18 scans and 40 guesses with the bonds half made, and refined the lowest, which it also tried at 24 other places. Another learned potential climbed from 32 copies of the lowest tops. DFT tried 3 of the lowest paths, and a lower one may exist. Moves between sites and conformers are taken to be faster than the step. One calculator jumped between all these structures, which is the likely cause of any warning on its trajectory's energy.", "known_errors": ["Against 15 barriers of small molecules on Ru, Rh, Ir and NiAl, derived from measurements (three are those of functionals that match molecular beams, one of them RPBE), the mean absolute error was 0.41 eV (46% of the mean size) in rev-vdW-DF2, 0.50 (55%) in r²SCAN+rVV10, 0.35 (39%) in optB88-vdW and 0.16 (18%) in RPBE. On average rev-vdW-DF2 put the 7 from the gas 0.56 eV (77%) too low, the 5 splittings on the surface 0.29 eV (31%) too low and the 3 recombinations 0.28 eV (22%) too high. In rev-vdW-DF2, 29 differences between them of over 0.2 eV (0.87 on average) were 58% off, and 86% had the right sign. So rev-vdW-DF2 missed our pass mark (0.2 eV and 25%, with differences under 50% off and 85% right in sign). RPBE met it. Trends between faces are barely tested. No measured case had a halogen, a precursor or a large ligand, or was on Mo or a silicide.", "A random 162 steps were searched again on PET-MAD alone, about three times as hard and from another seed. In rev-vdW-DF2 its top was over 0.1 eV lower (about 14% of a typical barrier) in 24, and that much higher in 11. Only 10 of the lower ones were converged saddles that lead to the products, and those were at most 0.5 eV lower.", "As a test of the program alone, VASP made r²SCAN+rVV10 single points on the same structures for 1099 steps of smaller fragments without spin. Its barriers differed from our DFT code's by a mean 0.004 eV (0.6% of their mean size), and by at most 0.03."], "outcome": "The top is a saddle that was converged on DFT's forces, with a negative curvature along its mode. DFT relaxations from its two sides gave the structures before and after it. Those could stop at 0.05 eV/Å, so either may be a shelf and no true minimum.", "top_above_the_reactants_eV": {"rev-vdW-DF2": 0.92, "r²SCAN+rVV10": 0.89, "optB88-vdW": 0.97, "RPBE": 0.92, "range": "0.08 eV, 9% of their mean size (0.08 eV without RPBE)"}, "reaction_energy_eV": {"rev-vdW-DF2": -0.69, "r²SCAN+rVV10": -0.86, "optB88-vdW": -0.68, "RPBE": -0.73, "range": "0.18 eV, 24% of their mean size (0.18 eV without RPBE)", "signs": "agree"}, "rates": {"about": "By transition-state theory, at kT/h over the highest in free energy of the top and the two sides, with no tunnelling, diffusion or count of equivalent paths. Where two fragments meet, a constant is per site, and is to be multiplied by both coverages. The adsorbate's atoms vibrate harmonically on a rigid slab, with imaginary modes and those under 50 cm⁻¹ raised to that, which understates the entropy of what is loosely bound.", "°C": [200, 300, 400], "forward": {"rev-vdW-DF2_zero_point_change_to_the_top_eV": -0.07, "rev-vdW-DF2_prefactor_over_the_top_at_300_°C_per_s": "1.0e+13", "log10_rate_constant_per_s": {"rev-vdW-DF2": [3.9, 5.6, 6.7], "r²SCAN+rVV10": [4.2, 5.8, 6.9], "optB88-vdW": [3.3, 5.1, 6.3], "RPBE": [3.9, 5.5, 6.7], "range": [0.9, 0.7, 0.6], "range_without_RPBE": [0.9, 0.7, 0.6]}}, "backward": {"rev-vdW-DF2_zero_point_change_to_the_top_eV": -0.03, "rev-vdW-DF2_prefactor_over_the_top_at_300_°C_per_s": "6.4e+12", "log10_rate_constant_per_s": {"rev-vdW-DF2": [-4.1, -1.1, 1.0], "r²SCAN+rVV10": [-5.6, -2.4, -0.1], "optB88-vdW": [-4.5, -1.5, 0.7], "RPBE": [-4.5, -1.5, 0.7], "range": [1.5, 1.3, 1.1], "range_without_RPBE": [1.5, 1.3, 1.1]}}}, "in_rev-vdW-DF2": {"apart": {"cyclo[C(C)CCHCHCHCH]*": "C to 3 Mo (×2); C to 1 Mo (×4); C to 2 Mo", "CCHCHCHCHCC*": "C to 3 Mo (×3); C to 1 Mo (×3); C to 2 Mo"}, "along_the_path": {"before": {"eV_against_the_top_on_the_structures_mesh": -0.27, "parting_C2–C3_Å": 1.49, "bonded": "C to 4 Mo; C to 2 Mo (×3); C to 1 Mo (×3)"}, "top": {"eV_against_the_top_on_the_structures_mesh": 0.0, "parting_C2–C3_Å": 1.89, "bonded": "C to 4 Mo; C to 2 Mo (×2); C to 3 Mo; C to 1 Mo (×3)"}, "after": {"eV_against_the_top_on_the_structures_mesh": -1.14, "parting_C2–C3_Å": 2.99, "bonded": "C to 3 Mo (×2); C to 4 Mo; C to 1 Mo (×3); C to 2 Mo"}}, "at_the_top": {"bonds_to_the_slab_Å": {"C1–Mo(s)": [2.08, 2.19, 2.4, 2.6], "C2–Mo(s)": [2.24, 2.31], "C3–Mo(s)": [2.0, 2.26, 2.55], "C4–Mo(s)": [2.33], "C6–Mo(s)": [2.27], "C8–Mo(s)": [2.4, 2.41], "C10–Mo(s)": [2.31]}, "own_bonds_Å": {"C1–C2": 1.39, "C2–C3": 1.89, "C3–C4": 1.42, "C4–C6": 1.43, "C6–C8": 1.46, "C2–C10": 1.43, "C8–C10": 1.48}, "bader_charge_e": -2.12, "bader_charges_e": {"C1": -0.74, "C2": -0.26, "C3": -0.66, "C4": -0.12, "C6": -0.15, "C8": -0.26, "C10": -0.13}, "work_function_eV": {"clean": 4.84, "with_it": 4.31}, "d_band_centre_of_the_bonded_atoms_when_clean_eV": -0.21, "largest_move_of_a_slab_atom_Å": 0.28, "wavenumbers_cm-1": "320i 131 188 248 289 348 383 394 427 453 480 500 535 591 704 755 781 793 870 930 977 1041 1096 1182 1243 1282 1338 1350 1381 2797 3000 3039 3059", "structure_Å": "C1 0.00 0.00 1.31; C2 -0.15 1.29 1.82; C3 1.22 2.56 1.56; C4 1.08 3.75 2.32; H5 1.95 4.26 2.75; C6 -0.23 4.32 2.44; H7 -0.38 5.28 2.93; C8 -1.35 3.48 2.06; H9 -2.33 3.94 2.32; C10 -1.32 2.01 2.20; H11 -2.01 1.52 2.90; Mo(s) 1.89 -1.29 0.09; Mo(s) 1.17 1.31 0.01; Mo(s) -0.85 -1.42 0.04; Mo(s) -1.66 1.20 0.07; Mo(s) 0.09 3.98 0.22; Mo(s) 2.86 3.78 0.05; Mo(s) -2.62 3.87 0.05"}}, "run_times": ["a search for a fragment's poses with the learned potential PET-MAD (75 atoms): 331 s on 16 vCPUs (AMD EPYC).", "a search for a step's saddles with the learned potential PET-MAD (75 atoms): 314 s on 16 vCPUs (AMD EPYC).", "rev-vdW-DF2 search for a saddle and its ends in our DFT code, with the learned potential PET-MAD choosing the steps (75 atoms): 916 s on 16 vCPUs (AMD EPYC).", "rev-vdW-DF2 relaxation of a slab in our DFT code (64 atoms): 29 s on 16 vCPUs (AMD EPYC).", "rev-vdW-DF2 single point on a slab in our DFT code, with a search for lower electronic states, 3 runs (64 to 75 atoms): 19 to 356 s each on 16 vCPUs (AMD EPYC).", "r²SCAN+rVV10 single point on a slab in our DFT code, with a search for lower electronic states, 2 runs (64 to 75 atoms): 123 to 192 s each on 16 vCPUs (AMD EPYC).", "optB88-vdW single point on a slab in our DFT code, with a search for lower electronic states, 2 runs (64 to 75 atoms): 37 to 65 s each on 16 vCPUs (AMD EPYC).", "RPBE single point on a slab in our DFT code, with a search for lower electronic states, 2 runs (64 to 75 atoms): 32 to 50 s each on 16 vCPUs (AMD EPYC).", "searches for saddles and their ends with a learned potential, and not DFT (75 atoms): 17 s on one shared H100.", "rev-vdW-DF2 force constants of an adsorbate by finite differences in our DFT code, 2 runs (75 atoms): 553 to 600 s each on 16 vCPUs (AMD EPYC)."]}